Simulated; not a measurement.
{"formula": "LuNi4Cd", "space_group": "F-43m", "property": "surface energy and work function", "of": {"face": "(1 1 0)", "termination": "half a plane of Ni, with LuNi2Cd at 1.22 Å beneath it as cut"}, "method": {"name": "r²SCAN on a slab", "program": "dft", "known_error": "In our r²SCAN tests, work functions were 0.2 eV too low on average and up to 0.7 (37 faces of 16 crystals), and five elements' mean surface energies within 21% of measurement; compounds' are untested."}, "notes": ["The slab has no spin, so any moment that Ni would take up at the face is left out.", "The surface stress is rough: in our test on one face of a metal, it went from 0.8 to 1.9 N/m with the mesh and the thickness.", "The cut leaves half of one plane on each side, and a face that ends in a whole plane can have very different values.", "The cut breaks 20.8 Lu–Ni (2.86 Å), 20.8 Ni–Cd (2.86 Å), 17.8 Ni–Ni (2.42 to 2.46 Å) and 5.9 Lu–Cd (2.99 Å) bonds per nm², for the two new faces together.", "The slab is bare and stoichiometric. A learned potential (PET-OMat) chose its cut and starting positions, from which r²SCAN relaxed it. A reconstruction may have been missed, and no other thickness was tried."], "caution": "The crystal's structure or ground state is in some doubt; see the notes after the results.", "values": {"surface_energy_J_per_m2": 2.0, "work_function_eV": 4.06, "tensile_surface_stress_averaged_over_directions_N_per_m": 1.6, "outer_atoms_move_out_from_slab_middle_A": {"Ni": -0.22}}, "structure": {"cell": {"a": 6.901}, "sites": [["Lu", "4a", 0, 0, 0], ["Ni", "16e", 0.6242, 0.6242, 0.6242], ["Cd", "4c", 0.25, 0.25, 0.25]], "relaxed_in": "r²SCAN", "starting_structure": "a calculated one from the Materials Project", "slab": {"atoms": 60, "thickness_A": 12.2, "surface_cell": {"a": 6.9, "b": 9.76, "gamma": 90.0}}}, "ground_state": {"method": "r²SCAN", "program": "dft", "energy_above_hull_meV_per_atom": 0, "magnetic_order": "none", "kind_of_order_is_decided_in_this_method": false}, "notes_on_the_results": {"notes": ["Another cut of this face gives 2.01 J/m², as the mean of its two sides.", "Another cut of this face gives 2.0 J/m².", "The remaining notes are on the crystal's structure and ground state.", "A rougher run with a net moment of 1 μB held in the primitive cell lay 6.2 meV per atom lower, so a state with moments probably lies lower."]}, "run_times": {"this_property": ["The learned potential PET-OMat, first guess at the structure, which DFT may not use (6 atoms): 13 s on 4 vCPUs (AMD EPYC).", "The learned potential PET-OMat, screening and relaxations of candidate slabs, 3 runs (at most 96 atoms): from 29 s (1 face) to 3.2 min (7 faces) on 16 vCPUs, summing to 4.2 min.", "r²SCAN relaxation in a fixed cell, 8 runs (cell with vacuum, 4 steps): from 17 s (18 atoms, 64 k-points) to 2.6 min (60 atoms, 24 k-points) on 16 vCPUs, summing to 11 min.", "r²SCAN single point, 11 runs: from 21 s (18 atoms, 144 k-points, cell with vacuum) to 4.3 min (60 atoms, 48 k-points, cell with vacuum) on 16 vCPUs, summing to 19 min.", "r²SCAN single point, 3 runs (6 atoms): from 70 s (2,448 k-points) to 2.1 min (2,592 k-points) on 4 vCPUs (AMD EPYC), summing to 4.7 min.", "Together these used 9.5 vCPU-hours.", "These runs were for 8 cuts of its faces together."]}}